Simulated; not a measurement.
{"formula": "Y5SnSi2", "space_group": "I4/mcm", "property": "magnetic moments under pressure", "method": {"name": "r²SCAN, from cells of slightly less and more volume with the shape and atoms relaxed, at 0 K", "program": "dft", "known_error": "In our tests of r²SCAN on three strongly magnetic metals, the net moment's fall with pressure was within 12% of the measured one in two of them, but three times too small in YFe₂, and in 29 crystals whose d ln m/d ln V was 1 or more, another meta-GGA found no magnetic order in half, and typically differed by a factor of two in the rest."}, "notes": ["The values leave out spin–orbit coupling."], "caution": "The crystal's structure or ground state is in some doubt; see the notes after the results.", "values": {"log_moment_slope_with_log_volume": -0.43, "hydrostatic_bulk_modulus_GPa": 65.4}, "structure": {"cell": {"a": 7.795, "c": 13.648}, "sites": [["Y", "4c", 0, 0, 0], ["Y", "16l", 0.1605, 0.6605, 0.14], ["Sn", "4a", 0, 0, 0.25], ["Si", "8h", 0.3595, 0.8595, 0]], "relaxed_in": "r²SCAN", "starting_structure": "a calculated one from the Alexandria database"}, "ground_state": {"method": "r²SCAN", "program": "dft", "energy_above_hull_meV_per_atom": 16, "magnetic_order": "antiferromagnetic", "kind_of_order_is_decided_in_this_method": false}, "notes_on_the_results": {"notes": ["With 2% less and more volume (steps of 0.02 in ln V), and the shape and atoms relaxed, in the same magnetic order, the pressure changes by +1.36 and −1.25 GPa, which is a bulk modulus of 65.4 GPa. Each 1% of volume changes a by 0.34% and c by 0.31%.", "The integral of the spin density's size, which is 0.29 μB per atom, changes by +0.75% when squeezed and by −0.96% when stretched, so d ln m/d ln V is −0.43.", "The remaining notes are on the crystal's structure and ground state.", "The magnetic order is undecided, since the lowest states are too close to rank with confidence. DFT often gives a metal weak moments that the real one lacks, so this one's may not be real."]}, "run_times": {"this_property": ["r²SCAN relaxation in a fixed cell, 5 runs (32 atoms, 128 k-points, spin-polarised): from 61 s (1 step) to 3.1 min (4 steps) on 16 vCPUs (AMD EPYC), summing to 10 min."]}}